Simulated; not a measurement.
{"formula": "Sc4SnN2S", "space_group": "P-6m2", "property": "relaxed structure and formation energy", "method": {"name": "r²SCAN", "program": "dft", "known_error": "On compounds other than oxides and halides in our tests, it missed measured formation enthalpies by 0.06 eV per atom and volumes by 1.6% on average. Its competing phases and elements may have used any of our builds. Put on one zero, their energies agreed within 0.13 meV per atom in nine of ten, but about one magnetic run in fifty ended in another state."}, "notes": ["A learned potential took the relaxation's first steps, and DFT finished it. No distortion of lower symmetry was looked for, except any that an order of spins or orbitals brings, so the crystal may be unstable against one.", "The values with spin–orbit coupling rest on a further run, with no atom moved. All the others leave it out.", "The hull is built from a list of measured and predicted phases of these elements, in the same method. Most of those were relaxed by a learned potential and then loosely by DFT, which in a few left the potential's cell as it was.", "In our tests the cohesive energies of 22 transition metals missed by 0.4 eV per atom on average, and a compound carries its elements' errors in proportion.", "The states at the Fermi level are averaged over about 0.1 eV.", "A label such as Sc1 counts that element's sites, in the structure's order.", "Our list of phases has no other structure of this formula, so none was compared."], "values": {"formation_energy_eV_per_atom": -1.761, "energy_above_hull_meV_per_atom": 45, "cohesive_energy_eV_per_atom": 5.75, "band_gap_eV": 0.0, "states_at_fermi_level_per_eV_per_atom": 0.34, "unenhanced_sommerfeld_coefficient_mJ_per_K2_per_mol_of_atoms": 0.81, "density_g_per_cm3": 4.75, "volume_Å3_per_atom": 15.66, "magnetic_order": "none", "formation_energy_with_spin_orbit_eV_per_atom": -1.761, "band_gap_with_spin_orbit_eV": 0.0, "states_at_fermi_level_with_spin_orbit_per_eV_per_atom": 0.34, "dimensions_of_bonding": 3, "is_polar": false, "nearest_neighbours_Å": {"Sc–N": 2.26, "Sc–S": 2.6, "Sc–Sn": 3.07}, "neighbours": {"Sc1": "3 N at 2.26 Å, 3 S at 2.60 Å and 10 Sc (3 at 3.05, 6 at 3.33 and 1 at 3.52 Å) [ScN₃S₃ octahedron, angles 79 to 95°]", "Sc2": "3 N at 2.26 Å, 9 Sc (3 at 3.05 and 6 at 3.33 Å) and 3 Sn at 3.07 Å", "Sn": "6 Sc at 3.07 Å and 6 Sn at 3.33 Å [anticuboctahedron]", "N": "6 Sc at 2.26 Å", "S": "6 Sc at 2.60 Å"}, "lowest_mixture_of_other_formulas": [{"formula": "ScN", "space_group": "Fm-3m", "share_of_atoms": 0.5, "formation_energy_eV_per_atom": -2.18, "structure_is_from": "the Materials Project"}, {"formula": "Sc5Sn3S", "space_group": "P6_3/mcm", "share_of_atoms": 0.315, "formation_energy_eV_per_atom": -1.115, "structure_is_by_analogy": true}, {"formula": "Sc5S6", "space_group": "C2/m", "share_of_atoms": 0.165, "formation_energy_eV_per_atom": -2.213, "structure_is_from": "Alexandria"}, {"formula": "Sn", "share_of_atoms": 0.02}], "energy_above_that_mixture_meV_per_atom": 45}, "structure": {"cell": {"a": 3.328, "c": 13.057}, "sites": [["Sc", "2g", 0, 0, 0.3653], ["Sc", "2h", "1/3", "2/3", 0.1837], ["Sn", "1a", 0, 0, 0], ["N", "2i", "2/3", "1/3", 0.2743], ["S", "1d", "1/3", "2/3", 0.5]], "relaxed_in": "r²SCAN", "before_relaxation": {"source": "a calculated one from the Open Quantum Materials Database", "space_group": "P-6m2", "cell": {"a": 3.324, "c": 13.103}, "sites": [["Sc", "2g", 0, 0, 0.3656], ["Sc", "2h", "1/3", "2/3", 0.184], ["Sn", "1a", 0, 0, 0], ["N", "2i", "2/3", "1/3", 0.2737], ["S", "1d", "1/3", "2/3", 0.5]]}}, "notes_on_the_results": {"notes": ["Through its 3 N and 3 S, Sc1 shares a face with 1 Sc, edges with 9 Sc, and corners with 9 Sc (Sc–N/S–Sc 137 to 180°). Through its 3 N, Sc2 shares edges with 3 Sc, and corners with 9 Sc (Sc–N–Sc 95 to 180°). That count leaves out Sn.", "The formation energy is relative to hcp Sc (ferromagnetic in r²SCAN, unlike the real metal; the moments lower that metal by about 40 meV per Sc atom), grey Sn, N₂ molecules and orthorhombic S₈.", "No lower state came from starting with parallel spins."]}, "run_times": {"relaxation_and_ground_state": ["The learned potential PET-MAD, first guess at the structure, which DFT may not use (8 atoms): 14 s on 4 vCPUs (AMD EPYC).", "r²SCAN single point, 5 runs (8 atoms): from 8 s (363 k-points, light settings) to 17 s (900 k-points) on 4 vCPUs (AMD EPYC), summing to 70 s.", "r²SCAN relaxation (8 atoms, 363 k-points, 6 steps): 17 s on 4 vCPUs (AMD EPYC).", "r²SCAN single point with band energies (8 atoms, 432 k-points, bands at 150 k-points): 21 s on 4 vCPUs (AMD EPYC).", "r²SCAN single point with density of states (8 atoms, 243 k-points, 1,944-point k-mesh for the density of states): 13 s on 4 vCPUs (AMD EPYC).", "r²SCAN+SOC single point with density of states (8 atoms, 243 k-points, 1,944-point k-mesh for the density of states): 19 s on 16 vCPUs (AMD EPYC).", "Together these used 14 vCPU-minutes."]}}